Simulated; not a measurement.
{"formula": "Cr3Ru", "space_group": "P4/mmm", "property": "electric field gradients and quadrupole couplings", "method": {"name": "r²SCAN", "program": "dft", "known_error": "In our tests on 74 crystals, none a known magnet or with a U, 83 quadrupole couplings lay typically 10% from the measured ones, but small ones can be far off, and in four salts with nearly degenerate d orbitals Fe's Mössbauer splittings were mostly 1.6 to 3 times too large."}, "notes": ["The gradients are for atoms at rest. Vzz is the tensor's principal value of largest size. A coupling is the size of eQVzz/h, for the isotope's tabulated quadrupole moment Q (Stone, IAEA, INDC(NDS)-0833, 2021). A site's number counts its element's sites in the structure's order.", "The gradients are those of the magnetic state, whose order, uneven filling of the orbitals or slight distortion can give a site a gradient or an asymmetry that the structure's symmetry forbids. Where it makes a site's atoms differ, the largest is given. An NQR line leaves out the hyperfine field of that order, which would split it.", "The remaining notes are on the crystal's structure and ground state.", "r²SCAN puts the magnetic metals Cr, Fe and Co too low in energy beside many of their compounds, so one that has been made can seem unstable, most of all where that element is among its competing phases.", "r²SCAN can give a metal moments that are too large, or that the real one lacks, and can choose the wrong order."], "caution": "Some of these results are doubtful; see the notes after them.", "structure": {"cell": {"a": 2.927, "c": 6.054}, "sites": [["Cr", "1a", 0, 0, 0], ["Cr", "2h", 0.5, 0.5, 0.2391], ["Ru", "1b", 0, 0, 0.5]], "relaxed_in": "r²SCAN", "starting_structure": "a calculated one from the Alexandria database"}, "values": {"sites": {"Cr1": {"Vzz_1e21_V_per_m2": 0.44, "asymmetry": 0.0, "Vzz_axis": "along c", "isotope": "53Cr", "quadrupole_coupling_size_MHz": 1.58, "highest_NQR_line_MHz": 0.79}, "Cr2": {"Vzz_1e21_V_per_m2": 0.48, "asymmetry": 0.0, "Vzz_axis": "along c", "isotope": "53Cr", "quadrupole_coupling_size_MHz": 1.75, "highest_NQR_line_MHz": 0.877}, "Ru": {"Vzz_1e21_V_per_m2": -0.23, "asymmetry": 0.0, "isotope": "101Ru", "quadrupole_coupling_size_MHz": 2.6, "highest_NQR_line_MHz": 0.781}}}, "ground_state": {"method": "r²SCAN", "program": "dft", "energy_above_hull_meV_per_atom": 122, "magnetic_order": "ferrimagnetic"}, "notes_on_the_results": {"notes": ["By Löwdin's projections, Cr1's d orbitals hold 5.08 electrons, and dxy + dx²−y² − (dxz + dyz)/2 − dz² is 0.00, with z along the axis of Vzz; Cr2's d orbitals hold 5.04 electrons, and dxy + dx²−y² − (dxz + dyz)/2 − dz² is +0.03, with z along the axis of Vzz. These counts move charge from anions to cations, so they compare only between sites with like neighbours, and to about 0.03 electron. A positive imbalance makes Vzz more positive, but uneven p orbitals, which aren't counted, often outweigh it.", "At Ru, a coarser mesh of k-points may change the gradient by up to a quarter, or by 0.04 × 10²¹ V/m² where it is small."]}, "run_times": {"this_property": ["r²SCAN single point with electric field gradients, 2 runs (4 atoms, spin-polarised): 50 s (7,744 k-points) and 71 s (18,772 k-points) on 16 vCPUs.", "r²SCAN single point (4 atoms, 4,046 k-points, spin-polarised): 46 s on 4 vCPUs (AMD EPYC).", "Together these used 35 vCPU-minutes."]}}